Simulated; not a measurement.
{"property": "core-level binding energies and their shifts (XPS)", "surface": "TiN(111), with a full layer of O in the places of the next N, and H on one O in three", "species": "Cl2 (chlorine), after a reaction on the surface. It is split into 2 × Cl (bonded to the surface's Ti). Within the adsorbate 1 Cl–Cl bond opened. Within the slab 3 Ti–N bonds opened.", "structure_from": "r²SCAN+rVV10 in our DFT code relaxed it, after a search with a learned potential. That search was for the whole adsorbate and met this product on the way, so other products may lie lower, and the barrier to it wasn't calculated. In that functional it lies at -3.96 eV from the clean slab and the free adsorbate.", "series": ["Core levels of the products of the adsorption of chlorinating gases on TiN(111), with a full layer of O in the places of the next N, and H on one O in three, changing the gas", "Core levels of the products of the adsorption of Cl2 on the metals, nitrides and oxides that meet in selective deposition, changing the surface", "Core levels of the products of the adsorption of Cl2 on TiN(111), changing how the surface is ended"], "slab": "The slab was cut from the bulk crystal, with 7 atomic layers, of which 4 are Ti. The lowest 3 are held at the bulk's places. A held layer of O covers its back. Here its cell has 48 Ti, 36 N, 24 O, 4 H and 2 Cl in all, on 0.93 nm², which makes 1.08 of the added species per nm². The full, ordered layer is an idealised ending.", "definition": "A binding energy is the energy that takes one electron out of that atom's core shell, with the other electrons relaxed and the nuclei held, as in the main line of an X-ray photoelectron spectrum (XPS). It counts from the Fermi level. For a shift from a gas, the clean face's work function is added. A shift is this line less the other, so that a positive one is a higher binding energy. Its initial-state part is the change in the depth of the shell's Kohn–Sham level without a hole, and its final-state part is the rest, which is negative where the hole is better screened. Satellites, multiplets and vibrations are left out.", "method": "Plane-wave PAW DFT in VASP 6.6.1, in r²SCAN, RPBE and PBEsol, all on that one structure, with a cutoff of 450 eV, real-space projectors, Gaussian smearing of 0.15 eV, a shifted 3×3 mesh, and the Coulomb kernel cut off across the vacuum. The PAW files are Ti_sv, N_GW, O, H and Cl_GW. Each energy is the difference of two self-consistent total energies, with and without the hole (ΔSCF). The hole is spherical and has no spin, and the rest of the core is frozen. The runs have no spin. The electron goes to the Fermi level. Our own classical correction, for a charge and its mirror image with the calculated dipole, takes out the repulsion of the hole's periodic images. Charges are Bader's, from critic2, and count the hole's own. They're only a rough guide to a shift, since a hole makes its atom's basin swell, and the border between two atoms of one element moves easily. So a species' gain of Bader electrons overstates what the hole draws from the slab, most of all where its atom is bonded to the surface. A bond here is a distance within about 0.4 Å of the sum of two covalent radii.", "scale": "The calculation gives only differences, so each functional is made to match one measured line of each element, which no shift depends on: Cl 2p3/2 at 207.39 eV in HCl gas (as given by Beach, 1985); Ti 2p3/2 at 453.8 eV from the Fermi level in titanium (as given by the X-Ray Data Booklet); N 1s at 405.52 eV in NH3 gas (as given by Jana and Herbert, 2023).", "known_errors": "Our lab check was on faces of metals, clean and with atoms or small molecules. r²SCAN missed 19 measured shifts of the substrate's own top atoms by 0.07 eV on average, or 20% of their mean size (RPBE by 0.06 eV and PBEsol by 0.06 eV), and by 0.1 at most, and had the right sign in 15 of the 15 of 0.2 eV or more. It missed 34 binding energies by 0.20 eV on average, or 0.05% (RPBE by 0.26 eV and PBEsol by 0.27 eV), and by 0.7 at most. In a change of those from one species or surface to another it missed by 0.29 eV, or 23% of the changes' mean size. That met our own marks. It had no case like this one, with such a species on this sort of substrate, so these values' errors may be larger. The scale of Ti is set in a metallic crystal, and carries over to other materials less well. On such scales r²SCAN's binding energies of gases were off from measurements by -0.1 to +0.1 eV for Sn, -1.2 to -0.3 eV for Ti, -1.1 to -0.3 eV for Cr, +0.3 to +0.4 eV for Fe and +0.2 to +0.9 eV for Co (at most 0.3%), and no other element was tested. A distance between such a line and another element's has that error too, and shifts between like compounds should be surer. On the molecules by which we chose the PAW files, r²SCAN's shifts differed on average from those of all-electron PySCF, whose whole core relaxes, by 0.09 eV for Cl (3%; 7 molecules; 0.03 eV in the final-state part alone), 0.09 eV for Ti (3%; 3 molecules; 0.10 eV in the final-state part alone) and 0.04 eV for N (1%; 8 molecules; 0.02 eV in the final-state part alone). In tests on Al, Cu or Ru, a line moved by 0.02 eV on average and 0.07 at most with the holes twice as far apart, at the same coverage (6 holes, in PBEsol); by 0.01 eV on average and 0.02 at most with a finer k-mesh (6 holes, in PBEsol); by 0.04 eV on average and 0.14 at most with a cutoff of 600 eV and exact projectors (6 holes, in r²SCAN). At the top of a tall species the holes' distance moved one by 0.11 eV. No thicker slab of a metal was tested. No shift of a surface species from a free molecule was checked against measurements, and such a one also has the error of the face's vacuum level. The lines are for this coverage, and include the field of the species in the other cells. In three PBEsol tests outside metals, a quarter of the coverage moved a line by 0.14 to 0.37 eV, or 14 to 27% of the species' change to the vacuum level. A line also depends on its structure: bonds 0.02 Å shorter moved one molecule's Hf 4f by 0.22 eV.", "substrate": {"about": "Its own lines are of a hole in a supercell of 128 atoms of the bulk crystal, at the slab's calculated lattice. The scales' crystals have lattices of their own, so even a pure metal's line can differ a little from the one that sets its scale.", "binding_energy_eV": {"Ti 2p3/2": {"r²SCAN": 454.73, "RPBE": 454.75, "PBEsol": 454.76}, "N 1s": {"r²SCAN": 397.22, "RPBE": 397.22, "PBEsol": 397.43}}, "clean_face's_work_function_eV": {"r²SCAN": 3.48, "RPBE": 3.35, "PBEsol": 3.56}, "work_function_with_the_species_in_r²SCAN_eV": 4.93}, "lines": [{"line": "Cl 2p3/2", "atom": "Cl1", "which_is": "Cl, bonded to Ti of the surface", "atoms_like_it_with_itself": 2, "bond_lengths_ang": {"surface Ti": [2.31]}, "hydrogen_bonds": ["accepted from O, 2.16 Å from the H"], "height_over_the_clean_face's_outermost_heavy_atom_ang": 2.8, "binding_energy_eV": {"r²SCAN": 198.55, "RPBE": 198.52, "PBEsol": 198.53}, "shifts": [{"from": "free Cl2's Cl bonded to Cl", "eV": {"r²SCAN": -5.89, "RPBE": -5.96, "PBEsol": -5.82}, "initial-state_part_in_r²SCAN_eV": -3.11, "final-state_part_in_r²SCAN_eV": -2.78}], "in_r²SCAN": {"bader_charge_without_and_with_the_hole_e": [-0.61, 0.03], "species'_gain_of_bader_electrons_with_the_hole": 0.43, "range_of_the_like_atoms'_initial-state_shifts_from_this_one_eV": [0.0, 0.2], "correction_for_the_hole's_images_already_included_eV": -0.14}}, {"line": "Ti 2p3/2", "atom": "Ti2", "which_is": "surface Ti bonded to 3 O, and to 2 Cl of the species", "atoms_like_it_with_itself": 1, "bond_lengths_ang": {"O": [1.82, 1.83, 2.23], "species Cl": [2.3, 2.31]}, "height_over_the_clean_face's_outermost_heavy_atom_ang": 1.0, "binding_energy_eV": {"r²SCAN": 456.06, "RPBE": 455.93, "PBEsol": 455.89}, "shifts": [{"from": "the substrate's own line", "eV": {"r²SCAN": 1.34, "RPBE": 1.17, "PBEsol": 1.14}, "initial-state_part_in_r²SCAN_eV": 1.61, "final-state_part_in_r²SCAN_eV": -0.27}], "in_r²SCAN": {"bader_charge_without_and_with_the_hole_e": [2.15, 1.78], "correction_for_the_hole's_images_already_included_eV": 0.0}}], "agreement_of_the_functionals": {"shifts_whose_sign_they_agree_on": 2, "shifts_whose_sign_they_disagree_on": 0, "their_mean_span": "0.17 eV, or 5% of the shifts' mean size"}, "clean_face's_top_atoms'_binding_energies_in_r²SCAN_eV": ["Ti bonded to 3 O and 3 N, 1.1 Å deep: 455.04", "Ti bonded to 6 N, 3.6 Å deep: 454.60"], "structure": {"about": "In Å, with z along the outward normal. The atoms with lines are numbered, and the rest of the species and the slab's nearest atoms follow.", "cell_ang": [[10.347, 0.0, 0.0], [-5.174, 8.961, 0.0], [0.0, 0.0, 23.0]], "atoms": ["Cl1 0.00 0.00 0.00", "Ti2 -1.44 -0.03 -1.80", "Cl -3.17 -0.05 -0.28", "O -1.96 1.43 -2.76", "O -1.96 -1.50 -2.76", "H -4.46 -0.04 -1.85", "H 1.06 -0.04 -1.88", "O 0.59 -0.04 -2.74", "O -4.61 -0.04 -2.82", "Ti -3.65 1.47 -3.94", "Ti -3.65 -1.54 -3.95"]}, "run_times": ["the ground state of a slab in VASP, in PBEsol and then RPBE and then r²SCAN (114 atoms): 5,549 s on 16 vCPUs (AMD EPYC).", "a core hole of a slab in VASP, in PBEsol and then RPBE and then r²SCAN, 2 runs (114 atoms): 2,972 to 5,058 s each on 16 vCPUs (Intel Xeon)."]}